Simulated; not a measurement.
{"formula": "La3Rh4Ge4", "space_group": "I-43m", "property": "orbital make-up of the electronic states", "method": {"name": "r²SCAN, with Löwdin's projections of the states", "program": "our DFT code", "known_error": "In our tests on 61 crystals, our DFT code and VASP agreed within 0.05 eV on a centre and 1 point on a share nine times in ten, but another choice of orbitals often changes a share by 10 to 60% of itself, and typically moves a centre by 0.1 eV, or by 0.3 for an early metal's d and 0.7 for a metal's p."}, "notes": ["Our DFT code projects the states on free atoms' orbitals, made orthogonal by Löwdin's method, and our own script averages over energy, so counts and shares are approximate.", "A shell's centre is the mean energy of the middle 80% of its filled states, over all its element's atoms, and its marks are the means around their 10% and 90% points. Its count includes its share of the bonds, so a formally empty shell has one too.", "Energies are from the Fermi level, and states are counted down to −12 eV, or −17 for La 5d, Ge 4s and Ge 4p. A shell may have gaps between its marks, so its centre is a mean and needn't be a level. Weight in a distant band can pull a mark far out, and the centre too.", "Densities of states are of both spins, and are converged to about 5%, except beside narrow peaks and in dips. Those at the Fermi level are averaged over about 0.1 eV, so beside a steep edge they take in its tail.", "The rest of the states lies in shells that aren't named, such as most elements' outer s, or in no orbital, as between the atoms. Most metals' empty p shells aren't projected on, so their neighbours' counts and shares take in part of that weight.", "The d shell of La is wide enough to take in part of the neighbours' states, so its weight in the filled states and at the Fermi level can be too high.", "The f shell of La is empty in the free atom, so its count is mixed in from other states, and its weight in the filled states and at the Fermi level depends much on the projection."], "caution": "The crystal's structure or ground state is in some doubt; see the notes after the results.", "values": {"filled_shells": {"La 5d": {"electrons_per_atom": 2.1, "centre_eV": -2.72, "lower_mark_eV": -7.4, "upper_mark_eV": -0.4}, "La 4f": {"electrons_per_atom": 0.2, "centre_eV": -2.09, "lower_mark_eV": -4.9, "upper_mark_eV": -0.4}, "Rh 4d": {"electrons_per_atom": 8.3, "centre_eV": -3.13, "lower_mark_eV": -5.0, "upper_mark_eV": -1.5}, "Ge 4s": {"electrons_per_atom": 1.4, "centre_eV": -9.31, "lower_mark_eV": -9.9, "upper_mark_eV": -5.5}, "Ge 4p": {"electrons_per_atom": 2.7, "centre_eV": -3.4, "lower_mark_eV": -5.1, "upper_mark_eV": -1.0}}, "states_at_the_fermi_level_per_eV_per_atom": 0.77, "mean_states_per_eV_per_atom_in_ranges_from_the_fermi_level": {"−1.5 to 0 eV": 0.54, "−0.3 to 0 eV": 0.42, "0 to 0.3 eV": 0.91, "0 to 1.5 eV": 0.79}, "shares_at_the_fermi_level_percent": {"Rh 4d": 41, "La 5d": 38, "Ge 4p": 15, "La 4f": 2, "Ge 4s": 1, "the rest": 3}, "states_at_the_fermi_level_per_eV_per_atom_of_its_element": {"La 5d": 1.06, "La 4f": 0.067, "Rh 4d": 0.86, "Ge 4s": 0.019, "Ge 4p": 0.32}}, "structure": {"cell": {"a": 7.68}, "sites": [["La", "6b", 0, 0.5, 0.5], ["Rh", "8c", 0.133, 0.133, 0.133], ["Ge", "8c", 0.3116, 0.3116, 0.3116]], "relaxed_in": "r²SCAN", "starting_structure": "a guess, made by putting other elements into a known structure and scaling its cell"}, "ground_state": {"method": "r²SCAN", "program": "our DFT code", "energy_above_hull_meV_per_atom": 101, "magnetic_order": "ferromagnetic", "kind_of_order_is_decided_in_this_method": false}, "notes_on_the_results": {"notes": ["Within 1.5 eV of the Fermi level the density of states, per eV and atom and averaged over about 0.1 eV, is highest (1.22) at the upper end of that range. Within 1.5 eV of the Fermi level it is lowest (0.22) at −0.25 eV.", "The remaining notes are on the crystal's structure and ground state.", "The crystal lies 101 meV per atom above another structure of this formula, one from the Materials Project in space group Immm.", "The magnetic order is undecided, since the lowest states are too close to rank with confidence. DFT often gives a metal weak moments that the real one lacks, so this one's may not be real."]}, "run_times": {"this_property": ["Our DFT code, r²SCAN single point with density of states (11 atoms, 7×7×7 k-mesh, 12×12×12 k-mesh for the density of states, spin-polarised): 34 s on 16 vCPUs (AMD EPYC)."]}}